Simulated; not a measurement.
{"formula": "Hg2CrF2", "space_group": "P4/mbm", "property": "relaxed structure and formation energy", "method": {"name": "r²SCAN+rVV10", "program": "dft", "known_error": "On layered crystals in our tests, it missed measured formation enthalpies by 0.08 eV per atom and volumes by 1.9% on average; but in 131 F-rich crystals, r²SCAN+rVV10, mostly without a U, made every volume smaller than the measured one, by 6% on average. Its competing phases and elements may have used any of our builds. Put on one zero, their energies agreed within 0.13 meV per atom in nine of ten, but about one magnetic run in fifty ended in another state."}, "notes": ["A learned potential took the relaxation's first steps, and DFT finished it. No distortion of lower symmetry was looked for, except any that an order of spins or orbitals brings, so the crystal may be unstable against one.", "The values with spin–orbit coupling rest on a further run, with no atom moved and the spins started along c. All the others leave it out.", "The hull is built from a list of measured and predicted phases of these elements, in the same method. Most of those were relaxed by a learned potential and then loosely by DFT, which in a few left the potential's cell as it was.", "In our tests the cohesive energies of 22 transition metals missed by 0.4 eV per atom on average, and a compound carries its elements' errors in proportion.", "The states at the Fermi level are averaged over about 0.1 eV.", "Our list of phases has no other structure of this formula, so none was compared.", "Without a U, r²SCAN+rVV10 can turn an insulating oxide or halide with moments into a metal.", "r²SCAN+rVV10 can give a metal moments that are too large, or that the real one lacks, and can choose the wrong order.", "r²SCAN puts the magnetic metals Cr, Fe and Co too low in energy beside many of their compounds, so this crystal's energy above the hull may be too high."], "structure": {"cell": {"a": 5.546, "c": 5.919}, "sites": [["Hg", "4g", 0.1892, 0.6892, 0], ["Cr", "2b", 0, 0, 0.5], ["F", "4h", 0.2642, 0.7642, 0.5]], "relaxed_in": "r²SCAN+rVV10", "before_relaxation": {"source": "a calculated one from the Alexandria database", "space_group": "P4/mbm", "cell": {"a": 5.74, "c": 6.438}, "sites": [["Hg", "4g", 0.1947, 0.6947, 0], ["Cr", "2b", 0, 0, 0.5], ["F", "4h", 0.2473, 0.7473, 0.5]]}}, "values": {"formation_energy_eV_per_atom": -1.494, "energy_above_hull_meV_per_atom": 177, "cohesive_energy_eV_per_atom": 2.89, "band_gap_eV": 0.0, "states_at_fermi_level_per_eV_per_atom": 0.11, "unenhanced_sommerfeld_coefficient_mJ_per_K2_per_mol_of_atoms": 0.26, "density_g_per_cm3": 8.96, "volume_Å3_per_atom": 18.21, "magnetic_order": "antiferromagnetic", "kind_of_order_is_decided_in_this_method": true, "net_moment_μB_per_formula_unit": 0.0, "formation_energy_with_spin_orbit_eV_per_atom": -1.502, "band_gap_with_spin_orbit_eV": 0.0, "states_at_fermi_level_with_spin_orbit_per_eV_per_atom": 0.11, "dimensions_of_bonding": 2, "is_polar": false, "nearest_neighbours_Å": {"Cr–F": 1.96, "Hg–Hg": 2.85}, "neighbours": {"Hg": "5 Hg (4 at 2.85 and 1 at 2.97 Å)", "Cr": "4 F at 1.96 Å [CrF₄ square]", "F": "2 Cr at 1.96 Å (174° apart)"}, "shortest_distances_of_other_pairs_Å": {"Hg–Cr": 3.58, "Cr–Cr": 3.92}, "lowest_mixture_of_other_formulas": [{"formula": "CrF3", "space_group": "R-3c", "share_of_atoms": 0.533, "formation_energy_eV_per_atom": -3.133, "structure_is_from": "the Materials Project"}, {"formula": "Hg", "share_of_atoms": 0.4}, {"formula": "Cr", "share_of_atoms": 0.067}], "energy_above_that_mixture_meV_per_atom": 177}, "notes_on_the_results": {"notes": ["Through its 4 F, Cr shares corners with 4 Cr (Cr–F–Cr 174°). That count leaves out Hg.", "The strongest bonds, judged by their lengths, form layers, and the shortest contact between those is Hg–F at 3.02 Å.", "The formation energy is relative to solid Hg, antiferromagnetic bcc Cr and F₂ molecules.", "Its electrons could fill whole bands, but these overlap the next by at least 1.65 eV."]}, "run_times": {"relaxation_and_ground_state": ["The learned potential PET-OMat, first guess at the structure, which DFT may not use (10 atoms): 10 s on 4 vCPUs (AMD EPYC).", "r²SCAN+rVV10 single point, 6 runs (10 atoms): from 7 s (250 k-points, light settings) to 29 s (256 k-points, spin-polarised, light settings) on 4 vCPUs (Intel Xeon), summing to 2.0 min.", "r²SCAN+rVV10 single point, 11 runs (spin-polarised, light settings): from 8 s (10 atoms, 250 k-points) to 22 s (20 atoms, 128 k-points) on 16 vCPUs (Intel Xeon), summing to 2.5 min.", "r²SCAN+rVV10 relaxation, 4 runs (spin-polarised): from 17 s (10 atoms, 200 k-points, 7 steps) to 78 s (20 atoms, 294 k-points, 7 steps) on 16 vCPUs (Intel Xeon), summing to 2.5 min.", "r²SCAN+rVV10 single point with band energies (20 atoms, 294 k-points, bands at 72 k-points, spin-polarised): 48 s on 16 vCPUs (Intel Xeon).", "r²SCAN+rVV10 single point with density of states (20 atoms, 64 k-points, 512-point k-mesh for the density of states, spin-polarised): 23 s on 16 vCPUs (Intel Xeon).", "r²SCAN+rVV10+SOC single point with density of states (20 atoms, 64 k-points, 512-point k-mesh for the density of states): 88 s on 16 vCPUs (Intel Xeon).", "Together these used 2.2 vCPU-hours."]}}